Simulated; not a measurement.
{"formula": "HfO2", "space_group": "P2_12_12", "property": "effective masses", "method": {"name": "r²SCAN without spin–orbit coupling or phonons, as the bare bands' conductivity masses, averaged over each edge's carriers at 300 K", "program": "The DFT code and BoltzTraP2 26.3.1", "known_error": "In our tests against HSE06 with spin–orbit coupling, r²SCAN's mean masses were 8% off for the electrons of 12 semiconductors and 13% off for the holes of nine, which were mostly too light."}, "notes": ["A carrier's mass is the harmonic mean over directions.", "The distance to the next band is the least at one k-point, among the states within 0.1 eV of the edge.", "Coordinates of k are in the reciprocal axes of the conventional cell.", "The remaining notes are on the crystal's structure and ground state.", "The gap in r²SCAN is typically 20 to 30% too narrow, by our tests."], "caution": "Some of these results are doubtful; see the notes after them.", "values": {"electron_mass_mₑ": 0.86, "electron_masses_by_direction_mₑ": {"along a": 0.59, "along b": 0.86, "along c": 1.6}, "electron_density_of_states_mass_mₑ": 1.3, "effective_density_of_conduction_states_at_300_K_per_cm3": 3.9e+19, "conduction_bottom_at": "zone-boundary point k = (0, 0, 0.5)", "distance_to_the_next_conduction_band_eV": 0.66, "hole_mass_mₑ": 2.5, "hole_masses_by_direction_mₑ": {"along b": 1.8, "along a": 2.3, "along c": 4.9}, "hole_density_of_states_mass_mₑ": 3.1, "effective_density_of_valence_states_at_300_K_per_cm3": 1.4e+20, "valence_top_at": "zone-boundary point k = (0, 0, 0.5)", "distance_to_the_next_valence_band_eV": 0.01}, "structure": {"cell": {"a": 5.007, "b": 5.251, "c": 4.959}, "sites": [["Hf", "4c", 0.2344, 0.2181, 0.2282], ["O", "2a", 0, 0, 0.9341], ["O", "2b", 0, 0.5, 0.0326], ["O", "4c", 0.2175, 0.8553, 0.3987]], "relaxed_in": "r²SCAN", "starting_structure": "a calculated one from the Materials Project"}, "ground_state": {"method": "r²SCAN", "program": "dft", "energy_above_hull_meV_per_atom": 81, "magnetic_order": "none"}, "notes_on_the_results": {"notes": ["HSE06 puts the conduction bottom at Γ, so the electrons' masses may differ from these.", "The remaining notes are on the crystal's structure and ground state.", "The crystal lies 81 meV per atom above another structure of this formula, a measured one (COD 1528988) in space group P2_1/c."]}, "run_times": {"this_property": ["r²SCAN single point with band energies, 2 runs (12 atoms, 96 k-points): 12 s (bands at 23 k-points) and 21 s (bands at 80 k-points) on 4 vCPUs (AMD EPYC).", "r²SCAN single point with band energies, 4 runs (12 atoms, 96 k-points): from 14 s (bands at 223 k-points) to 25 s (bands at 320 k-points) on 16 vCPUs (AMD EPYC), summing to 68 s.", "BoltzTraP2, band interpolation and Boltzmann transport (12 atoms, 4 bands, 550 irreducible k-points): 34 s on 4 vCPUs (AMD EPYC).", "Together these used 23 vCPU-minutes."]}}